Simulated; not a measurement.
{"formula": "Ti2Pd5", "space_group": "C2/c", "property": "optical response and colour of a metal", "method": {"name": "r²SCAN", "program": "dft", "known_error": "In our tests on 21 metals, its reflectance near 633 nm missed the measured one by 4 percentage points in the median, but by 19 to 28 in copper, TiN and AuAl₂, and in an earlier test by 38 in VN."}, "notes": ["The spectrum is that of independent particles, without local fields or spin–orbit coupling. The free electrons' damping isn't calculated, but taken as 0.1 eV. The transitions between bands are smeared by 0.1 eV, and their lifetimes, which would smooth peaks and dips, are left out.", "A reflectance is a flat surface's at normal incidence, and the colour is that of its mirror reflection in daylight. They and ε are means over polarisations. The film is free-standing and has that mean ε, and the sunlight is AM1.5G. The sphere is far smaller than the wavelength, and a value for a range is a mean over photon energy. The dip is the lowest clear local minimum from 390 to 750 nm, and its place is only rough.", "The lowest plasmon is taken as the first energy at which ε₁ rises through zero with an ε₂ under 2, or under 5 if that zero is sharp. The strongest peak of energy loss can lie far higher. Over 8 eV ε₁ often grazes zero, so the plasmon can be many eV wide, and another zero could have counted. Its energy hasn't been tested against measurement."], "values": {"unscreened_plasma_energy_of_free_electrons_eV": 2.6, "least_unscreened_plasma_energy_over_polarisations_eV": 2.35, "polarisation_of_plasmon_and_onset": "in the direction in which the crystal conducts best", "lowest_plasmon_eV": 9.47, "interband_onset_eV": null, "reflectance_percent": {"450 nm": 55, "550 nm": 54, "633 nm": 56, "650 nm": 56}, "permittivity_at_633_nm": {"ε1": 3.6, "ε2": 26}, "dip_in_reflectance": {"wavelength_nm": 520, "reflectance_percent": 53}, "interband_ε2": {"0.5 eV": 84, "0.75 eV": 57, "1 eV": 36, "1.25 eV": 29, "1.5 eV": 27, "2 eV": 25, "3 eV": 24, "5 eV": 7.8}, "colour_CIELAB": {"L*": 79, "a*": 2, "b*": -1, "C*": 2}, "sunlight_absorbed_by_an_opaque_piece_percent": 41, "daylight_through_a_10_nm_film_percent": 18, "width_of_hyperbolic_range_eV": 0.0, "absorption_of_a_small_sphere_in_water_um2_per_um3": {"400 to 700 nm": 10, "700 to 1350 nm": 4.5}, "mean_interband_ε2_from_800_to_2500_nm": 43}, "structure": {"cell": {"a": 12.585, "b": 4.69, "c": 7.205, "beta": 95.25}, "sites": [["Ti", "8f", 0.0866, 0.1956, 0.1037], ["Pd", "4e", 0, 0.7079, 0.25], ["Pd", "8f", 0.1279, 0.3098, 0.4574], ["Pd", "8f", 0.2124, 0.1787, 0.82]], "relaxed_in": "r²SCAN", "starting_structure": "a calculated one from the Alexandria database"}, "ground_state": {"method": "r²SCAN", "program": "dft", "energy_above_hull_meV_per_atom": 92, "magnetic_order": "none"}, "notes_on_the_results": {"notes": ["The free electrons' plasma energy is 2.60 eV (2.9 perpendicular to the ab plane, 2.6 along b and 2.3 along a). The plasmon is given for light polarised in the direction in which the crystal conducts best. That polarisation's ε₁ first rises through zero at 0.99 eV, but with an ε₂ of 34 that is too damped to count as a plasmon. The lowest zero that is sharp, or has little loss, is the plasmon at 9.47 eV.", "For light polarised in the direction in which the crystal conducts best, the ε₂ of the transitions between bands is already over 1 at 0.3 eV, the lowest energy that is looked at, so no onset is given. A clear window, in which it stays under 1 just above the plasmon, is looked for only where the plasmon lies under 5 eV.", "The absorption of a small sphere of it in water has no strong, clear peak between 0.5 and 5 eV, but rises to 65 μm² per μm³ by 5 eV. The sphere's plasmon needs ε₁ near −3.5 and a small ε₂.", "From 2.61 eV to 3.10 eV, ε₁ is negative for one polarisation and positive for another, and that is the widest of several such stretches. But to count as hyperbolic it has to be larger in size than ε₂ in both, and no such range is 0.05 eV wide. Within that stretch it comes nearest at 2.94 eV, where ε is −3.5 + 23i along b and 3.9 + 25i at 27° from a."]}, "run_times": {"this_property": ["r²SCAN single point with independent-particle optics (14 atoms, 288 k-points, 144-point k-mesh for the optics, 250 bands, k·p interpolation between the k-points): 3.8 min on 16 vCPUs (Intel Xeon)."]}}